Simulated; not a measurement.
{"material": "PtSeS on Mo₀.₇₅W₀.₂₅Te₂", "family": "stacked monolayers of transition-metal dichalcogenides", "design": {"first": "Mo0.75W0.25Te2", "second": "PtSeS"}, "what": "The band offsets of one monolayer on another. The barrier for an electron is the second sheet's conduction edge less the first's, and for a hole the first's valence edge less the second's. Where a sheet's two faces are of different elements, the one named last faces the other sheet. A polar sheet's free structure may be given either way up. No sheet's stability was tested. Structures are Cartesian, in Å.", "method": "Each free sheet is relaxed in r²SCAN+rVV10 within its structure type, after a rough relaxation in PBEsol. Its band edges against the vacuum are HSE06's, with r²SCAN's shift by spin–orbit coupling. A slightly strained common cell, relaxed in r²SCAN+rVV10, adds the dipole that joining makes. It stands for a twisted or incommensurate stack, on which the spacing and binding depend. The sheets' mixing of states and screening of each other are left out, as are excitons, and an alloy is one ordered cell. All is in VASP, without spin polarisation.", "check_against_measurements": {"summary": "Five measured barriers for electrons, all between dichalcogenides of Mo, W or Pt, were missed by 0.07 eV on average, and the difference between two that share a sheet by 0.13 eV, against 0.29 for predicting no change. Three are differences of excitons' energies that neglect their binding, so are probably too small (Baranowski 2017, Catanzaro 2023, Zhao 2024), one is converted from a valence offset (Li 2021, with Goryca 2019's gaps), and the only one from tunnelling spectra was missed by 0.26 eV (Zhang 2025). No polar sheet, no sheet of Zr, Hf or Pd, and no gap or binding energy was checked.", "properties": {"barrier for electrons": {"bar": "missed, with only five measured junctions and four independent changes, where it asks for six of each (their error in a change was 0.13 eV, against 0.29 for predicting none)", "least_change_taken_as_resolved": "0.3 eV"}}, "failed": {"barrier for holes": "an error in a change of 1.12 eV, against a bar of 0.35 and 1.07 for predicting no change, mostly through three doubtful measurements among nine"}}, "warnings": ["The telluride alloy is in its prismatic form. Grown crystals with over about 8% of W are distorted semimetals instead (Rhodes et al., arXiv:1610.02480)."], "first": {"name": "Mo0.75W0.25Te2", "formula": "Mo3WTe8", "structure_type": "trigonal prisms, with the metals ordered in a 2×2 cell", "edges_against_the_facing_vacuum_eV": {"r2SCAN": {"valence": -4.986, "conduction": -3.826}, "HSE06": {"valence": -5.167, "conduction": -3.675}, "HSE06_with_spin_orbit_shift": {"valence": -5.002, "conduction": -3.675}}, "edges_in_this_cell's_zone": ["K", "K"], "gap_eV": 1.328, "least_direct_gap_eV": 1.328, "vacuum_rise_from_far_to_facing_side_eV": 0.0, "before_relaxing": {"symbols": ["Te", "Mo", "Te", "Te", "Mo", "Te", "Te", "Mo", "Te", "Te", "W", "Te"], "cell": [[7.1788, 0.0, 0.0], [-3.5894, 6.217023, 0.0], [0.0, 0.0, 17.58497]], "positions": [[0.0, 2.072341, 7.0], [0.0, 0.0, 8.792485], [0.0, 2.072341, 10.58497], [-1.7947, 5.180853, 7.0], [-1.7947, 3.108512, 8.792485], [-1.7947, 5.180853, 10.58497], [3.5894, 2.072341, 7.0], [3.5894, 0.0, 8.792485], [3.5894, 2.072341, 10.58497], [1.7947, 5.180853, 7.0], [1.7947, 3.108512, 8.792485], [1.7947, 5.180853, 10.58497]]}, "relaxed": {"symbols": ["Te", "Mo", "Te", "Te", "Mo", "Te", "Te", "Mo", "Te", "Te", "W", "Te"], "cell": [[7.085791, 0.0, 0.0], [-3.542896, 6.136475, 0.0], [0.0, 0.0, 17.594649]], "positions": [[-0.000804, 2.045028, 7.001864], [-3.540286, 6.134969, 8.797324], [-0.000804, 2.045028, 10.592785], [-1.771448, 5.113729, 7.0], [-1.771448, 3.071251, 8.797324], [-1.771448, 5.113729, 10.594649], [3.543699, 2.045028, 7.001864], [-0.00261, 6.134969, 8.797324], [3.543699, 2.045028, 10.592785], [1.771448, 5.114657, 7.001864], [1.771448, 3.068238, 8.797324], [1.771448, 5.114657, 10.592785]]}}, "second": {"name": "PtSeS", "formula": "PtSeS", "structure_type": "octahedra, like CdI₂", "edges_against_the_facing_vacuum_eV": {"r2SCAN": {"valence": -6.623, "conduction": -4.838}, "HSE06": {"valence": -6.923, "conduction": -4.655}, "HSE06_with_spin_orbit_shift": {"valence": -6.786, "conduction": -4.675}}, "edges_in_this_cell's_zone": ["Γ", "0.45 Å⁻¹ from Γ"], "gap_eV": 2.111, "least_direct_gap_eV": 2.29, "vacuum_rise_from_far_to_facing_side_eV": 0.744, "before_relaxing": {"symbols": ["S", "Pt", "Se"], "cell": [[3.4463, 0.0, 0.0], [-1.72315, 2.984583, 0.0], [0.0, 0.0, 16.970596]], "positions": [[-0.0, 1.989722, 7.0], [0.0, 0.0, 8.359818], [1.72315, 0.994861, 9.970596]]}, "relaxed": {"symbols": ["S", "Pt", "Se"], "cell": [[3.606292, 0.0, 0.0], [-1.803146, 3.12314, 0.0], [0.0, 0.0, 16.576884]], "positions": [[-0.0, 2.082093, 7.0], [-0.0, 0.0, 8.224162], [1.803146, 1.041047, 9.576884]]}}, "alignment": "type II, with electrons in PtSeS and holes in Mo₀.₇₅W₀.₂₅Te₂, 0.54 eV apart", "barriers_from_first_into_second_eV": {"electron": -0.785, "hole": 1.569}, "stack": {"principal_strains": [[0.0302, 0.0302], [-0.0277, -0.0277]], "spacing_A": 3.575, "rigid_binding_meV_per_A2": 16.09, "rise_of_second_sheet_by_the_dipole_eV": 0.215, "before_relaxing": {"symbols": ["Te", "Mo", "Te", "Te", "Mo", "Te", "Te", "Mo", "Te", "Te", "W", "Te", "Te", "Mo", "Te", "Te", "Mo", "Te", "Te", "Mo", "Te", "Te", "W", "Te", "Te", "Mo", "Te", "Te", "Mo", "Te", "Te", "Mo", "Te", "Te", "W", "Te", "S", "Pt", "Se", "S", "Pt", "Se", "S", "Pt", "Se", "S", "Pt", "Se", "S", "Pt", "Se", "S", "Pt", "Se", "S", "Pt", "Se", "S", "Pt", "Se", "S", "Pt", "Se", "S", "Pt", "Se", "S", "Pt", "Se", "S", "Pt", "Se", "S", "Pt", "Se"], "cell": [[12.643076, 0.0, 0.0], [-6.321538, 10.949225, 0.0], [0.0, 0.0, 23.663533]], "positions": [[2.106701, 7.300311, 7.001864], [6.319986, 10.946536, 8.797324], [2.106701, 7.300311, 10.592785], [5.267948, 9.124354, 7.0], [3.163873, 9.124354, 8.797324], [5.267948, 9.124354, 10.594649], [2.106701, 3.648914, 7.001864], [6.319986, 7.302171, 8.797324], [2.106701, 3.648914, 10.592785], [5.268904, 5.474612, 7.001864], [3.160769, 5.474612, 8.797324], [5.268904, 5.474612, 10.592785], [2.106702, 0.000828, 7.001864], [6.319986, 3.647053, 8.797324], [2.106702, 0.000828, 10.592785], [5.267948, 1.824871, 7.0], [3.163873, 1.824871, 8.797324], [5.267948, 1.824871, 10.594649], [8.428239, 7.298655, 7.001864], [6.319986, 0.002688, 8.797324], [8.428239, 7.298655, 10.592785], [-1.052634, 9.124353, 7.001864], [-3.160769, 9.124353, 8.797324], [-1.052634, 9.124353, 10.592785], [8.428239, 3.65057, 7.001864], [-0.001552, 7.296794, 8.797324], [8.428239, 3.65057, 10.592785], [-1.05359, 5.474612, 7.0], [-3.157665, 5.474612, 8.797324], [-1.05359, 5.474612, 10.594649], [2.106701, 10.948397, 7.001864], [-0.001552, 3.65243, 8.797324], [2.106701, 10.948397, 10.592785], [-1.052634, 1.82487, 7.001864], [9.482307, 1.82487, 8.797324], [-1.052634, 1.82487, 10.592785], [9.062899, 1.292998, 14.086649], [10.521715, 2.696744, 15.310811], [8.576626, 3.258243, 16.663533], [6.631538, 3.819742, 14.086649], [8.090354, 5.223488, 15.310811], [6.145265, 5.784987, 16.663533], [5.658994, 0.45075, 14.086649], [7.11781, 1.854496, 15.310811], [5.172721, 2.415995, 16.663533], [4.200177, 6.346486, 14.086649], [5.658993, 7.750232, 15.310811], [3.713904, 8.311731, 16.663533], [3.227633, 2.977494, 14.086649], [4.686449, 4.38124, 15.310811], [2.74136, 4.942739, 16.663533], [-4.066449, 10.557726, 14.086649], [3.713905, 1.012248, 15.310811], [1.768816, 1.573747, 16.663533], [1.768816, 8.87323, 14.086649], [3.227632, 10.276977, 15.310811], [1.282544, 10.838475, 16.663533], [0.796272, 5.504238, 14.086649], [2.255088, 6.907984, 15.310811], [0.309999, 7.469483, 16.663533], [-0.176272, 2.135246, 14.086649], [1.282544, 3.538992, 15.310811], [-0.662545, 4.100491, 16.663533], [5.172721, 9.715478, 14.086649], [0.31, 0.17, 15.310811], [11.007987, 0.731498, 16.663533], [-1.635089, 8.030982, 14.086649], [-0.176273, 9.434729, 15.310811], [-2.121361, 9.996227, 16.663533], [10.035443, 4.66199, 14.086649], [-1.148817, 6.065736, 15.310811], [-3.093905, 6.627235, 16.663533], [7.604082, 7.188734, 14.086649], [-3.580177, 8.592481, 15.310811], [7.117809, 9.153979, 16.663533]]}, "relaxed": {"symbols": ["Te", "Mo", "Te", "Te", "Mo", "Te", "Te", "Mo", "Te", "Te", "W", "Te", "Te", "Mo", "Te", "Te", "Mo", "Te", "Te", "Mo", "Te", "Te", "W", "Te", "Te", "Mo", "Te", "Te", "Mo", "Te", "Te", "Mo", "Te", "Te", "W", "Te", "S", "Pt", "Se", "S", "Pt", "Se", "S", "Pt", "Se", "S", "Pt", "Se", "S", "Pt", "Se", "S", "Pt", "Se", "S", "Pt", "Se", "S", "Pt", "Se", "S", "Pt", "Se", "S", "Pt", "Se", "S", "Pt", "Se", "S", "Pt", "Se", "S", "Pt", "Se"], "cell": [[12.643076, 0.0, 0.0], [-6.321538, 10.949225, 0.0], [0.0, 0.0, 23.789246]], "positions": [[2.107877, 7.29779, 7.004474], [6.317547, 10.944964, 8.758668], [2.108932, 7.295459, 10.525382], [5.267765, 9.124029, 7.0], [3.163699, 9.122997, 8.761431], [5.269019, 9.117355, 10.515558], [2.107744, 3.65168, 7.004072], [6.320852, 7.301134, 8.759741], [2.103619, 3.653172, 10.522602], [5.266125, 5.474603, 7.003927], [3.161261, 5.474603, 8.763992], [5.270933, 5.471028, 10.523046], [2.107767, -0.000998, 7.002616], [6.320219, 3.645849, 8.760971], [2.106563, 0.003924, 10.510406], [5.26791, 1.825023, 7.000762], [3.165638, 1.827954, 8.760221], [5.267469, 1.830055, 10.526709], [8.429966, 7.300658, 7.003155], [6.318877, 0.005681, 8.761403], [8.436751, 7.30148, 10.516086], [-1.054693, 9.124384, 7.003789], [-3.158608, 9.125475, 8.759978], [-1.052434, 9.130182, 10.521601], [8.429639, 3.6486, 7.00387], [-0.001899, 7.295643, 8.763572], [8.429629, 3.646479, 10.525448], [-1.05338, 5.474793, 7.001243], [-3.15452, 5.473101, 8.761361], [-1.05398, 5.475562, 10.528157], [2.107583, 10.950111, 7.00377], [-0.003559, 3.654287, 8.762175], [2.10564, 10.948375, 10.52338], [-1.055231, 1.824897, 7.003334], [9.479599, 1.823771, 8.760673], [-1.063202, 1.82242, 10.517637], [9.064877, 1.296069, 14.092916], [10.521864, 2.696595, 15.368429], [8.576973, 3.257744, 16.786193], [6.629622, 3.818858, 14.090562], [8.089723, 5.221812, 15.367597], [6.145356, 5.78505, 16.787595], [5.661533, 0.44578, 14.093145], [7.11796, 1.854327, 15.366232], [5.173703, 2.416884, 16.786948], [4.195856, 6.349947, 14.094685], [5.658009, 7.75079, 15.372114], [3.710976, 8.312267, 16.788716], [3.230072, 2.975417, 14.095053], [4.687418, 4.381344, 15.36763], [2.742468, 4.944856, 16.788617], [-4.064681, 10.551637, 14.107365], [3.715325, 1.012011, 15.369584], [1.771016, 1.575413, 16.788348], [1.76726, 8.876121, 14.092984], [3.226231, 10.278679, 15.370812], [1.280287, 10.838702, 16.787876], [0.798024, 5.504305, 14.09129], [2.254543, 6.908949, 15.368093], [0.309214, 7.468262, 16.789246], [-0.16993, 2.139531, 14.100051], [1.28409, 3.53989, 15.369304], [-0.660556, 4.100009, 16.788705], [5.171791, 9.721849, 14.105406], [0.309877, 0.171111, 15.373685], [11.006911, 0.732352, 16.78845], [-1.636857, 8.02497, 14.09744], [-0.176611, 9.434492, 15.369313], [-2.120873, 9.995409, 16.788153], [-2.606572, 4.662687, 14.092631], [-1.148769, 6.06448, 15.369069], [-3.093477, 6.623901, 16.788611], [7.596331, 7.188063, 14.100906], [-3.579971, 8.590508, 15.372939], [7.117682, 9.153717, 16.788804]]}}, "run_times": ["r²SCAN+rVV10 relaxation of a free sheet in VASP, on 5×5 k-points (12 atoms): 1,678 s on 16 vCPUs (AMD EPYC).", "r²SCAN and HSE06 bands of a free sheet in VASP, on 6×6 k-points (12 atoms): 240 s on 60 vCPUs (AMD EPYC).", "r²SCAN bands of a free sheet with spin–orbit coupling in VASP, on 6×6 k-points (12 atoms): 184 s on 60 vCPUs (Intel Xeon).", "r²SCAN+rVV10 relaxation of a free sheet in VASP, on 9×9 k-points (3 atoms): 334 s on 16 vCPUs (Intel Xeon).", "r²SCAN and HSE06 bands of a free sheet in VASP, on 18×18 k-points (3 atoms): 274 s on 16 vCPUs (AMD EPYC).", "r²SCAN bands of a free sheet with spin–orbit coupling in VASP, on 36×36 k-points (3 atoms): 374 s on 16 vCPUs (Intel Xeon).", "r²SCAN+rVV10 search for the stack's spacing in VASP, on 2×2 k-points (75 atoms): 2,009 s on 60 vCPUs (Intel Xeon).", "r²SCAN+rVV10 relaxation of the stack in VASP, on 2×2 k-points (75 atoms): 1,033 s on 60 vCPUs (Intel Xeon).", "r²SCAN+rVV10 energy and dipole of the stack in VASP, on 2×2 k-points (75 atoms): 5,930 s on 60 vCPUs (AMD EPYC).", "r²SCAN+rVV10 energy and dipole of the stack's lower sheet in VASP, on 2×2 k-points (36 atoms): 302 s on 60 vCPUs (Intel Xeon).", "r²SCAN+rVV10 energy and dipole of the stack's upper sheet in VASP, on 2×2 k-points (39 atoms): 659 s on 60 vCPUs (AMD EPYC)."]}